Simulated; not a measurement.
{"formula": "La3Mg3Zn8", "space_group": "Immm", "property": "plasma frequency and Fermi velocity", "method": {"name": "r²SCAN", "program": "The DFT code and BoltzTraP2 26.3.1", "known_error": "In our tests on 28 metals, its plasma frequencies missed the measured ones by 13% in the median and were mostly too high, most of all in the magnets Fe and FeSn, at 1.7 and 2.6 times the measured."}, "notes": ["BoltzTraP2 interpolated the bands from 6581 irreducible k-points. The sums over the Fermi surface are at 300 K, without spin–orbit coupling. The plasma frequency is Drude's, unscreened. All electrons are taken to have one mean free path λ, which isn't calculated. Correlations that make electrons heavier are left out."], "values": {"plasma_frequency_eV": 3.01, "rms_fermi_velocity_1e5_m_per_s": 3.44, "resistivity_times_mean_free_path_1e-16_ohm_m2": 21.8, "lowest_plasma_frequency_eV": 2.43, "highest_plasma_frequency_eV": 3.82, "resistivity_times_mean_free_path_along_best_axis_1e-16_ohm_m2": 14.0, "resistivity_times_mean_free_path_along_worst_axis_1e-16_ohm_m2": 34.1}, "structure": {"cell": {"a": 4.589, "b": 9.156, "c": 14.001}, "sites": [["La", "2a", 0, 0, 0], ["La", "4i", 0, 0, 0.2959], ["Mg", "2d", 0.5, 0, 0.5], ["Mg", "4h", 0, 0.2033, 0.5], ["Zn", "8l", 0, 0.2718, 0.1467], ["Zn", "8l", 0, 0.3629, 0.3361]], "relaxed_in": "r²SCAN", "starting_structure": "a calculated one from the Alexandria database"}, "ground_state": {"method": "r²SCAN", "program": "dft", "energy_above_hull_meV_per_atom": 6, "magnetic_order": "none"}, "notes_on_the_results": {"notes": ["The plasma frequency is 3.82 eV along a, 2.58 along c and 2.43 along b, with a root mean square of 3.01. On their own k-mesh, these sums have 0.62 states per eV and atom at the Fermi level.", "The resistivity times λ is 14.0 × 10⁻¹⁶ Ω m² along a, 27.1 along c and 34.1 along b, with a harmonic mean of 21.8."]}, "run_times": {"this_property": ["r²SCAN single point with band energies, 15 runs (14 atoms, 144 k-points): from 10 s (bands at 54 k-points) to 1.9 min (bands at 1,645 k-points) on 16 vCPUs (AMD EPYC), summing to 13 min.", "BoltzTraP2, band interpolation and Boltzmann transport, 5 runs (14 atoms): from 3 s (8 bands, 54 irreducible k-points) to 42 s (8 bands, 2,349 irreducible k-points) on 4 vCPUs (AMD EPYC), summing to 59 s.", "BoltzTraP2, band interpolation and Boltzmann transport (14 atoms, 8 bands, 6,581 irreducible k-points): 2.0 min on 32 vCPUs (AMD EPYC).", "Together these used 4.7 vCPU-hours."]}}